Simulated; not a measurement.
{"formula": "Na3SbS4", "space_group": "P-42_1c", "property": "the optical frequencies, with the atoms that move in each", "method": {"name": "lattice dynamics at Γ, starting from the crystal as relaxed in rev-vdW-DF2", "program": "VASP 6.6.1", "run_in": "rev-vdW-DF2", "as_run": ["VASP calculated the vibrations at Γ from displacements in rev-vdW-DF2, for the relaxed crystal."], "in_general": "The harmonic frequencies at the zone centre of the primitive cell are calculated in the ground state's own method and magnetic order, for a metal or an insulator. They leave out the longitudinal shift, anharmonicity and the rest of the zone, so they can't show that a crystal is stable. Against 15 or more crystals' measurements, r²SCAN's and HSE06's highest frequency was typically 2 or 3% off, more if soft. Our DFT code gives the force constants, or VASP the forces on displaced atoms, from which our own scripts take them. The scripts impose the crystal's symmetry and the acoustic sum rule, and find the modes."}, "notes": ["VASP calculated the vibrations at Γ from displacements in rev-vdW-DF2, for the relaxed crystal."], "structure": {"cell": {"a": 7.119, "c": 7.274}, "sites": [["Na", "2a", 0, 0, 0], ["Na", "4d", 0, 0.5, 0.0671], ["Sb", "2b", 0, 0, 0.5], ["S", "8e", 0.1744, 0.2107, 0.3151]], "relaxed_in": "rev-vdW-DF2", "starting_structure": "a measured one from the Crystallography Open Database"}, "values": {"lowest_optical_vibration_at_Γ_in_cm⁻¹": 29, "highest_vibration_at_Γ_without_the_longitudinal_shift_in_cm⁻¹": 371}, "notes_on_the_results": {"notes": ["Optical vibrations at Γ in cm⁻¹, each with the element that has the largest share of its kinetic energy: 29 (×2, 59% Na), 63 (×2, 79% Na), 66 (81% Na), 75 (83% Na), 76 (×2, 49% Sb), 76 (59% Sb), 102 (×2, 59% S), 110 (×2, 76% S), 115 (61% S), 119 (83% S), 128 (×2, 77% Na), 133 (77% Na), 143 (×2, 83% Na), 144 (67% Na), 145 (56% S), 151 (71% Na), 152 (99% S), 153 (×2, 43% Na), 157 (69% S), 170 (89% S), 174 (83% S), 178 (×2, 87% Na), 185 (69% S), 187 (92% S), 193 (×2, 53% S), 204 (×2, 68% S), 341 (100% S), 342 (100% S), 359 (78% S), 360 (×2, 78% S), 370 (72% S), 371 (×2, 72% S). In a polar crystal these are the transverse frequencies.", "Each element's frequency in cm⁻¹, if one of its atoms moved in every primitive cell, all in step, with the other atoms held, as a root mean square over sites and directions: Na 133, Sb 199 and S 223. The root mean square of all the frequencies at Γ, with the three acoustic ones as zero, is 191 cm⁻¹."]}, "run_times": {"this_calculation": ["VASP, rev-vdW-DF2 forces in one displaced cell for Γ phonons, 13 runs (16 atoms, 48 k-points): 2.4 to 3.9 min each on 16 vCPUs, summing to 39 min."]}}